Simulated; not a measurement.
{"formula": "FeGa2Cl8", "space_group": "C2/c", "property": "band gap", "method": {"name": "HSE06, without phonons or spin–orbit coupling", "program": "dft", "known_error": "In our tests on 44 magnetic insulators of 3d metals, HSE06 missed the measured gap, mostly an edge of absorption, by 0.7 eV on average, and was usually too wide."}, "notes": ["Excitations within a partly filled d shell can absorb light far below this gap.", "Coordinates of k are in the reciprocal axes of the conventional cell.", "The remaining notes are on the crystal's structure and ground state.", "r²SCAN+U+rVV10 can choose the wrong magnetic order, or give one to a crystal that really has none."], "caution": "The crystal's structure or ground state is in some doubt; see the notes after the results.", "values": {"band_gap_eV": 3.9, "gap_type": "direct", "valence_top_at": "Γ", "conduction_bottom_at": "Γ", "least_direct_gap_eV": 3.9, "sizes_of_the_largest_moments_within_atomic_spheres_μB": {"Fe": 3.63}}, "structure": {"cell": {"a": 16.989, "b": 7.458, "c": 11.681, "beta": 131.79}, "sites": [["Fe", "4e", 0, -0.0118, 0.25], ["Ga", "8f", 0.0908, 0.2559, 0.5369], ["Cl", "8f", 0.0715, 0.226, 0.1903], ["Cl", "8f", 0.0899, 0.2529, 0.7252], ["Cl", "8f", 0.1593, 0.0082, 0.5298], ["Cl", "8f", 0.1657, 0.4949, 0.5522]], "relaxed_in": "r²SCAN+U+rVV10 (U = 2.5 eV on Fe)", "starting_structure": "a guess, made by putting other elements into another crystal's structure, and relaxing or resizing it with learned potentials"}, "ground_state": {"method": "r²SCAN+U+rVV10", "program": "dft", "energy_above_hull_meV_per_atom": 0, "band_gap_eV": 3.25, "magnetic_order": "antiferromagnetic", "kind_of_order_is_decided_in_this_method": false}, "notes_on_the_results": {"notes": ["The valence bands are as high at the zone-boundary point k = (1, 0, 0), to within 0.01 eV.", "The remaining notes are on the crystal's structure and ground state.", "The magnetic order is undecided, since the lowest states are too close to rank with confidence.", "The gap depends on the order: in r²SCAN+U+rVV10 and on the same k-points, another state, with a net moment of 4.0 μB per formula unit, has a gap that is 0.10 eV narrower."]}, "run_times": {"this_property": ["HSE06 single point with band energies (22 atoms, 16 k-points, bands at 3 k-points, spin-polarised): 2.2 min on 16 vCPUs (Intel Xeon)."]}}